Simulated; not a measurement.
{"series": "Responses to fields and strains: ZrO2 with 2n La on cation sites and n anion vacancies, in a cell of 32 formula units, as a (111) film at -2% strain", "what_changes": "the number n", "about": "These values are gathered from the members' own records, and the series may have further members that aren't given here. A pair of members is compared in the methods that have both. The methods disagree on it if two put it in opposite orders, each by more than any stated margin, and it's otherwise too close to tell if one is within that margin. Signs are counted likewise. A percentage is null where the mean size is within the margin. Agreement between methods doesn't show that they're right.", "quantities": [{"quantity": "the polar phase's static permittivity normal to the film", "methods_and_checks": ["DFT, for one domain at 0 K, from structures that the learned potential PET-MAD proposed. Each functional has its own relaxations. Against measurements, the static permittivity of stress-free cells in r²SCAN+rVV10 had errors of −31 to +145% (8 values) in HfO2 and its alloys and −11 to +27% (6 values) in ZrO2 and its alloys."], "members": [{"member": "n = 0 (Zr32O64)", "r²SCAN+rVV10": 25.0, "r²SCAN": 25.9, "PBEsol": 26.3, "LDA": 24.5}, {"member": "n = 1 (Zr30La2O63)", "r²SCAN+rVV10": 28.5, "r²SCAN": 28.7, "PBEsol": 29.8, "LDA": 29.4}, {"member": "n = 2 (Zr28La4O62)", "note": "No value in r²SCAN+rVV10. It relaxed to a structure nearer to the tetragonal phase."}], "agreement": {"margin": 0.3, "all methods": {"on_each_member's_sign": {"agree": 2, "disagree": 0}, "on_each_pair's_order": {"agree": 1, "disagree": 0}}, "r²SCAN against r²SCAN+rVV10": {"on_each_member's_sign": {"agree": 2, "disagree": 0}, "on_each_pair's_order": {"agree": 1, "disagree": 0}, "mean_difference": 0.55, "mean_absolute_difference_as_percent_of_the_mean_size": 2.1, "mean_absolute_difference_in_changes_between_members_as_percent_of_their_mean_size": 20.0}, "PBEsol against r²SCAN+rVV10": {"on_each_member's_sign": {"agree": 2, "disagree": 0}, "on_each_pair's_order": {"agree": 1, "disagree": 0}, "mean_difference": 1.3, "mean_absolute_difference_as_percent_of_the_mean_size": 4.9, "mean_absolute_difference_in_changes_between_members_as_percent_of_their_mean_size": 0.0}, "LDA against r²SCAN+rVV10": {"on_each_member's_sign": {"agree": 2, "disagree": 0}, "on_each_pair's_order": {"agree": 1, "disagree": 0}, "mean_difference": 0.2, "mean_absolute_difference_as_percent_of_the_mean_size": 2.6, "mean_absolute_difference_in_changes_between_members_as_percent_of_their_mean_size": 40.0}}}, {"quantity": "the polar phase's e33, in C/m²", "methods_and_checks": ["DFT, for one domain at 0 K, from structures that the learned potential PET-MAD proposed. Each functional has its own relaxations. Signs are for an axis along the polarisation, as counted from the fluorite structure. This quantity wasn't checked against measurements in HfO2 or ZrO2."], "members": [{"member": "n = 0 (Zr32O64)", "r²SCAN+rVV10": -2.21, "r²SCAN": -1.94, "PBEsol": -2.08, "LDA": -2.4}, {"member": "n = 1 (Zr30La2O63)", "r²SCAN+rVV10": -2.04, "r²SCAN": -1.55, "PBEsol": -1.73, "LDA": -2.29}, {"member": "n = 2 (Zr28La4O62)", "note": "No value in r²SCAN+rVV10. It relaxed to a structure nearer to the tetragonal phase."}], "agreement": {"margin": 0.015, "all methods": {"on_each_member's_sign": {"agree": 2, "disagree": 0}, "on_each_pair's_order": {"agree": 1, "disagree": 0}}, "r²SCAN against r²SCAN+rVV10": {"on_each_member's_sign": {"agree": 2, "disagree": 0}, "on_each_pair's_order": {"agree": 1, "disagree": 0}, "mean_difference": 0.38, "mean_absolute_difference_as_percent_of_the_mean_size": 17.9, "mean_absolute_difference_in_changes_between_members_as_percent_of_their_mean_size": 129.4}, "PBEsol against r²SCAN+rVV10": {"on_each_member's_sign": {"agree": 2, "disagree": 0}, "on_each_pair's_order": {"agree": 1, "disagree": 0}, "mean_difference": 0.22, "mean_absolute_difference_as_percent_of_the_mean_size": 10.4, "mean_absolute_difference_in_changes_between_members_as_percent_of_their_mean_size": 105.9}, "LDA against r²SCAN+rVV10": {"on_each_member's_sign": {"agree": 2, "disagree": 0}, "on_each_pair's_order": {"agree": 1, "disagree": 0}, "mean_difference": -0.22, "mean_absolute_difference_as_percent_of_the_mean_size": 10.4, "mean_absolute_difference_in_changes_between_members_as_percent_of_their_mean_size": 35.3}}}, {"quantity": "the polar phase's d33 with its plane clamped, in pm/V", "methods_and_checks": ["DFT, for one domain at 0 K, from structures that the learned potential PET-MAD proposed. Each functional has its own relaxations. Signs are for an axis along the polarisation, as counted from the fluorite structure. This quantity wasn't checked against measurements in HfO2 or ZrO2."], "members": [{"member": "n = 0 (Zr32O64)", "r²SCAN+rVV10": -3.53, "r²SCAN": -3.79, "PBEsol": -3.43, "LDA": -3.14}, {"member": "n = 1 (Zr30La2O63)", "r²SCAN+rVV10": -8.2, "r²SCAN": -6.74, "PBEsol": -6.22, "LDA": -6.96}, {"member": "n = 2 (Zr28La4O62)", "note": "No value in r²SCAN+rVV10. It relaxed to a structure nearer to the tetragonal phase."}], "agreement": {"margin": 0.05, "all methods": {"on_each_member's_sign": {"agree": 2, "disagree": 0}, "on_each_pair's_order": {"agree": 1, "disagree": 0}}, "r²SCAN against r²SCAN+rVV10": {"on_each_member's_sign": {"agree": 2, "disagree": 0}, "on_each_pair's_order": {"agree": 1, "disagree": 0}, "mean_difference": 0.6, "mean_absolute_difference_as_percent_of_the_mean_size": 14.7, "mean_absolute_difference_in_changes_between_members_as_percent_of_their_mean_size": 36.8}, "PBEsol against r²SCAN+rVV10": {"on_each_member's_sign": {"agree": 2, "disagree": 0}, "on_each_pair's_order": {"agree": 1, "disagree": 0}, "mean_difference": 1.04, "mean_absolute_difference_as_percent_of_the_mean_size": 17.7, "mean_absolute_difference_in_changes_between_members_as_percent_of_their_mean_size": 40.3}, "LDA against r²SCAN+rVV10": {"on_each_member's_sign": {"agree": 2, "disagree": 0}, "on_each_pair's_order": {"agree": 1, "disagree": 0}, "mean_difference": 0.815, "mean_absolute_difference_as_percent_of_the_mean_size": 13.9, "mean_absolute_difference_in_changes_between_members_as_percent_of_their_mean_size": 18.2}}}, {"quantity": "the tetragonal phase's static permittivity normal to the film, with its fourfold axis at about 55° to the film's normal", "methods_and_checks": ["DFT, for one domain at 0 K, from structures that the learned potential PET-MAD proposed. Each functional has its own relaxations. Against measurements, the static permittivity of stress-free cells in r²SCAN+rVV10 had errors of −31 to +145% (8 values) in HfO2 and its alloys and −11 to +27% (6 values) in ZrO2 and its alloys."], "members": [{"member": "n = 0 (Zr32O64)", "r²SCAN+rVV10": 66.5, "r²SCAN": 67.0, "PBEsol": 71.1, "LDA": 49.6}, {"member": "n = 1 (Zr30La2O63)", "note": "In r²SCAN the tetragonal cell has distorted with the cell's own period, and only 76% of the Hf and Zr that could have eight bonds keep them. That can halve its permittivity. The other methods are in a less distorted form.", "r²SCAN+rVV10": 158.3, "r²SCAN": 63.5, "PBEsol": 209.6, "LDA": 102.0}, {"member": "n = 2 (Zr28La4O62)", "note": "In every method the tetragonal cell has distorted with the cell's own period, and only 43 to 71% of the Hf and Zr that could have eight bonds keep them. That can halve its permittivity.", "r²SCAN+rVV10": 40.6, "r²SCAN": 42.4, "PBEsol": 43.6, "LDA": 45.1}], "agreement": {"margin": 0.6, "all methods": {"on_each_member's_sign": {"agree": 3, "disagree": 0}, "on_each_pair's_order": {"agree": 2, "disagree": 1}}, "r²SCAN against r²SCAN+rVV10": {"on_each_member's_sign": {"agree": 3, "disagree": 0}, "on_each_pair's_order": {"agree": 2, "disagree": 1}, "mean_difference": -30.8, "mean_absolute_difference_as_percent_of_the_mean_size": 36.6, "mean_absolute_difference_in_changes_between_members_as_percent_of_their_mean_size": 82.1}, "PBEsol against r²SCAN+rVV10": {"on_each_member's_sign": {"agree": 3, "disagree": 0}, "on_each_pair's_order": {"agree": 3, "disagree": 0}, "mean_difference": 19.6, "mean_absolute_difference_as_percent_of_the_mean_size": 22.2, "mean_absolute_difference_in_changes_between_members_as_percent_of_their_mean_size": 41.0}, "LDA against r²SCAN+rVV10": {"on_each_member's_sign": {"agree": 3, "disagree": 0}, "on_each_pair's_order": {"agree": 3, "disagree": 0}, "mean_difference": -22.9, "mean_absolute_difference_as_percent_of_the_mean_size": 29.3, "mean_absolute_difference_in_changes_between_members_as_percent_of_their_mean_size": 51.7}}}]}